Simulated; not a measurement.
{"formula": "C5H4N2O5Pb", "space_group": "P2_1/c", "property": "orbital make-up of the electronic states", "method": {"name": "r²SCAN+rVV10, with Löwdin's projections of the states", "program": "our DFT code", "known_error": "In our tests on 61 crystals, our DFT code and VASP agreed within 0.05 eV on a centre and 1 point on a share nine times in ten, but another choice of orbitals often changes a share by 10 to 60% of itself, and typically moves a centre by 0.1 eV, or by 0.3 for an early metal's d and 0.7 for a metal's p."}, "notes": ["Our DFT code projects the states on free atoms' orbitals, made orthogonal by Löwdin's method, and our own script averages over energy, so counts and shares are approximate.", "A shell's centre is the mean energy of the middle 80% of its filled states, over all its element's atoms, and its marks are the means around their 10% and 90% points. Its count includes its share of the bonds, so a formally empty shell has one too.", "Energies are from the valence-band top, and states are counted down to −12 eV, or −17 for Pb 6s. A shell may have gaps between its marks, so its centre is a mean and needn't be a level. Weight in a distant band can pull a mark far out, and the centre too.", "The shares of the highest filled and the lowest empty state are means over any states that are degenerate with them. Those within 0.3 eV can differ, since a flatter band nearby can outweigh that state.", "The rest of the states lies in shells that aren't named, such as most elements' outer s, or in no orbital, as between the atoms.", "These states are calculated without spin–orbit coupling, which would split Pb 6p.", "The remaining notes are on the crystal's structure and ground state.", "The gap in r²SCAN+rVV10 is typically 20 to 30% too narrow, by our tests."], "caution": "Some of these results are doubtful; see the notes after them.", "values": {"filled_shells": {"Pb 6s": {"electrons_per_atom": 1.9, "centre_eV": -4.97, "lower_mark_eV": -8.2, "upper_mark_eV": -0.3}, "Pb 6p": {"electrons_per_atom": 0.9, "centre_eV": -3.48, "lower_mark_eV": -7.3, "upper_mark_eV": -0.9}, "C 2p": {"electrons_per_atom": 2.3, "centre_eV": -5.67, "lower_mark_eV": -10.5, "upper_mark_eV": -0.7}, "O 2p": {"electrons_per_atom": 4.8, "centre_eV": -3.22, "lower_mark_eV": -7.3, "upper_mark_eV": -0.7}, "N 2p": {"electrons_per_atom": 3.6, "centre_eV": -5.11, "lower_mark_eV": -10.4, "upper_mark_eV": -1.6}, "H 1s": {"electrons_per_atom": 0.5, "centre_eV": -7.33, "lower_mark_eV": -10.3, "upper_mark_eV": -4.4}}, "shares_within_0.3_eV_of_the_valence_band_top_percent": {"O 2p": 57, "C 2p": 24, "Pb 6s": 11, "N 2p": 3, "Pb 6p": 2, "the rest": 2}, "shares_within_0.3_eV_of_the_conduction_band_bottom_percent": {"C 2p": 54, "O 2p": 26, "N 2p": 11, "Pb 6p": 4, "H 1s": 1, "the rest": 4}, "shares_of_the_highest_filled_state_percent": {"O 2p": 63, "C 2p": 23, "Pb 6s": 10, "N 2p": 1, "Pb 6p": 1, "the rest": 1}, "shares_of_the_lowest_empty_state_percent": {"C 2p": 53, "O 2p": 26, "N 2p": 11, "Pb 6p": 5, "the rest": 5}}, "structure": {"cell": {"a": 6.974, "b": 15.581, "c": 6.724, "beta": 100.23}, "sites": [["Pb", "4e", 0.231, 0.0763, 0.4822], ["C", "4e", 0.2472, 0.2179, 0.1118], ["C", "4e", 0.3291, 0.6158, 0.1889], ["C", "4e", 0.3416, 0.6529, 0.6977], ["C", "4e", 0.3909, 0.7074, 0.2078], ["C", "4e", 0.4383, 0.2503, 0.2135], ["O", "4e", 0.0483, 0.057, 0.7926], ["O", "4e", 0.1316, 0.2278, 0.5138], ["O", "4e", 0.1567, 0.6019, 0.2107], ["O", "4e", 0.2097, 0.1394, 0.1232], ["O", "4e", 0.4466, 0.5588, 0.1512], ["N", "4e", 0.2545, 0.7294, 0.6557], ["N", "4e", 0.473, 0.163, 0.7205], ["H", "4e", 0.1028, 0.0885, 0.9178], ["H", "4e", 0.0998, -0.0016, 0.8082], ["H", "4e", 0.1094, 0.7405, 0.5934], ["H", "4e", 0.265, 0.5928, 0.6692]], "relaxed_in": "r²SCAN+rVV10", "starting_structure": "a measured one from the Crystallography Open Database"}, "ground_state": {"method": "r²SCAN+rVV10", "program": "our DFT code", "energy_above_hull_meV_per_atom": 121, "magnetic_order": "none"}, "notes_on_the_results": {"notes": ["What a shell has below the lowest energy that is counted, as in the 2s bands of N, O and F, is left out, so its count can be short. That limit may run through a band here, so the marks and centres of C 2p, N 2p and H 1s may depend on it."]}, "run_times": {"this_property": ["Our DFT code, r²SCAN+rVV10 single point with density of states (68 atoms, 48 k-points, 288-point k-mesh for the density of states): 3.4 min on 16 vCPUs (AMD EPYC)."]}}